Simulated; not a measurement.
{"step": "cyclo[CH2CH2CH2CHCH]* → cyclo[CH2CH2CHCHCH]* + H*", "face": "tetragonal MoSi₂(110)", "about": "Part of a network of reactions for the thermal atomic layer deposition of MoSi2 on itself. The slab was cut from the crystal at rev-vdW-DF2's lattice (a = 3.215, c = 7.867 Å), and is 6.8 Å thick, with its lowest 50% of atoms held and Mo and Si outermost. In rev-vdW-DF2 its surface energy is 8% above that of the lowest face that was tried, (112), at chemical potentials midway between those of the film's equilibria with its two neighbouring solids. In rev-vdW-DF2's tests of this slab with Cl, CO and an adatom, a finer k-mesh than the energies' moved an energy of adsorption by up to 0.005 eV (0.2%), a wider cell (where the site was the same) by 0.007 eV (0.3%), and more held layers by 0.04 eV (2.1%), where the percentages are of those energies' mean size. The film is taken to be this form of the crystal, though it may grow in another, or be amorphous.", "method": "Plane-wave PAW DFT in our DFT code. rev-vdW-DF2 made the structures and vibrations, from starts that learned potentials proposed, and r²SCAN+rVV10, optB88-vdW and RPBE are single points on those structures. optB88-vdW is close kin to rev-vdW-DF2, so their agreement shows little, and RPBE has no dispersion, so it binds large fragments too weakly. A star marks what is adsorbed. Each fragment is alone in its cell on a clean face, where a film that grows is crowded and rough. Energies are electronic, with no zero-point energy unless they say so. The slab is Mo28Si56, with its lowest 42 atoms held, in a cell of 1.25 nm² by 25 Å, with a dipole correction. Its k-mesh is 2×2 shifted for structures and 3×3 for energies, which are extrapolated from a Gaussian smearing of 0.2 eV. Each energy had a search for lower electronic states. rev-vdW-DF2's also tested for a magnet, and the other methods have spin only where it found one. Wavenumbers are with the slab held still, so by the reduced mass the stretch of a bond to one of its atoms is too low, by up to about half where that atom is much the lighter. Reactants and products are each at their lowest found, and apart, from runs that aren't among those timed here. Free molecules and solids were relaxed in rev-vdW-DF2 too, in cells and meshes of their own, and each method has one cutoff for them and the slab. Atoms count as bonded within 1.22 times the sum of their covalent radii plus 0.1 Å, and hollows of different stacking aren't told apart.", "search": "The learned potential PET-MAD began 18 scans and 40 guesses with the bonds half made, and refined the lowest, which it also tried at 24 other places. Another learned potential climbed from 32 copies of the lowest tops. DFT tried 1 of the lowest paths, and a lower one may exist. Moves between sites and conformers are taken to be faster than the step. One calculator jumped between all these structures, which is the likely cause of any warning on its trajectory's energy.", "known_errors": ["Against 15 barriers of small molecules on Ru, Rh, Ir and NiAl, derived from measurements (three are those of functionals that match molecular beams, one of them RPBE), the mean absolute error was 0.41 eV (46% of the mean size) in rev-vdW-DF2, 0.50 (55%) in r²SCAN+rVV10, 0.35 (39%) in optB88-vdW and 0.16 (18%) in RPBE. On average rev-vdW-DF2 put the 7 from the gas 0.56 eV (77%) too low, the 5 splittings on the surface 0.29 eV (31%) too low and the 3 recombinations 0.28 eV (22%) too high. In rev-vdW-DF2, 29 differences between them of over 0.2 eV (0.87 on average) were 58% off, and 86% had the right sign. So rev-vdW-DF2 missed our pass mark (0.2 eV and 25%, with differences under 50% off and 85% right in sign). RPBE met it. Trends between faces are barely tested. No measured case had a halogen, a precursor or a large ligand, or was on Mo or a silicide.", "A random 162 steps were searched again on PET-MAD alone, about three times as hard and from another seed. In rev-vdW-DF2 its top was over 0.1 eV lower (about 14% of a typical barrier) in 24, and that much higher in 11. Only 10 of the lower ones were converged saddles that lead to the products, and those were at most 0.5 eV lower.", "As a test of the program alone, VASP made r²SCAN+rVV10 single points on the same structures for 1099 steps of smaller fragments without spin. Its barriers differed from our DFT code's by a mean 0.004 eV (0.6% of their mean size), and by at most 0.03."], "outcome": "The top is a saddle that was converged on DFT's forces, with a negative curvature along its mode. DFT relaxations from its two sides gave the structures before and after it. Those could stop at 0.05 eV/Å, so either may be a shelf and no true minimum.", "top_above_the_reactants_eV": {"rev-vdW-DF2": 0.58, "r²SCAN+rVV10": 0.67, "optB88-vdW": 0.7, "RPBE": 0.74, "range": "0.16 eV, 24% of their mean size (0.12 eV without RPBE)"}, "top_above_the_free_molecule_eV": {"rev-vdW-DF2": -0.61, "r²SCAN+rVV10": -0.66, "optB88-vdW": -0.43, "RPBE": 0.87, "range": "1.53 eV, 238% of their mean size (0.23 eV without RPBE)", "signs": "differ, but only by RPBE's"}, "reaction_energy_eV": {"rev-vdW-DF2": 0.15, "r²SCAN+rVV10": 0.25, "optB88-vdW": 0.21, "RPBE": 0.33, "range": "0.18 eV, 77% of their mean size (0.10 eV without RPBE)", "signs": "agree"}, "rates": {"about": "By transition-state theory, at kT/h over the highest in free energy of the top and the two sides, with no tunnelling, diffusion or count of equivalent paths. Where two fragments meet, a constant is per site, and is to be multiplied by both coverages. The adsorbate's atoms vibrate harmonically on a rigid slab, with imaginary modes and those under 50 cm⁻¹ raised to that, which understates the entropy of what is loosely bound.", "°C": [200, 300, 400], "forward": {"rev-vdW-DF2_zero_point_change_to_the_top_eV": -0.16, "rev-vdW-DF2_prefactor_over_the_top_at_300_°C_per_s": "4.1e+12", "log10_rate_constant_per_s": {"rev-vdW-DF2": [8.0, 8.9, 9.5], "r²SCAN+rVV10": [7.1, 8.1, 8.8], "optB88-vdW": [6.7, 7.8, 8.6], "RPBE": [6.3, 7.5, 8.3], "range": [1.7, 1.4, 1.2], "range_without_RPBE": [1.3, 1.1, 0.9]}}, "backward": {"rev-vdW-DF2_zero_point_change_to_the_top_eV": 0.03, "rev-vdW-DF2_prefactor_over_the_top_at_300_°C_per_s": "3.6e+12", "log10_rate_constant_per_s": {"rev-vdW-DF2": [7.7, 8.5, 9.1], "r²SCAN+rVV10": [7.8, 8.6, 9.2], "optB88-vdW": [7.0, 8.0, 8.6], "RPBE": [7.8, 8.7, 9.2], "range": [0.8, 0.7, 0.6], "range_without_RPBE": [0.8, 0.6, 0.6]}}, "from_the_gas": {"about": "Of an ideal gas that is trapped at every collision, and then either leaves or takes this step, on 15 sites a nm².", "collisions_per_site_and_s_at_10_Pa": [9800.0, 8900.0, 8200.0], "log10_chance_per_collision": {"rev-vdW-DF2": [0.0, -0.1, -0.3], "r²SCAN+rVV10": [0.0, 0.0, -0.1], "optB88-vdW": [-0.2, -0.8, -1.3], "RPBE": [-13.5, -12.1, -11.0], "range": [13.5, 12.1, 10.9], "range_without_RPBE": [0.2, 0.8, 1.2]}}}, "in_rev-vdW-DF2": {"apart": {"cyclo[CH2CH2CH2CHCH]*": "C to 1 Mo and 1 Si; H to 1 Mo (×2); C to 1 Si", "cyclo[CH2CH2CHCHCH]*": "C to 1 Mo and 1 Si (×2); C to 1 Mo; H to 1 Mo", "H*": "H to 1 Mo"}, "along_the_path": {"before": {"eV_against_the_top_on_the_structures_mesh": -0.46, "parting_C5–H7_Å": 1.16, "bonded": "C to 1 Mo and 1 Si (×2); H to 1 Mo (×2); C to 1 Mo"}, "top": {"eV_against_the_top_on_the_structures_mesh": 0.0, "parting_C5–H7_Å": 1.7, "bonded": "C to 1 Mo and 1 Si (×2); C to 1 Mo; H to 1 Mo"}, "after": {"eV_against_the_top_on_the_structures_mesh": -0.09, "parting_C5–H7_Å": 2.15, "bonded": "C to 1 Mo and 1 Si (×2); H to 1 Mo; C to 1 Mo; H to 1 Mo and 1 Si"}}, "at_the_top": {"bonds_to_the_slab_Å": {"C1–Si(s)": [1.96], "C1–Mo(s)": [2.7], "C3–Si(s)": [2.16], "C3–Mo(s)": [2.38], "C5–Mo(s)": [2.3], "H7–Mo(s)": [1.77]}, "own_bonds_Å": {"C1–H2": 1.14, "C1–C3": 1.52, "C3–C5": 1.48, "C5–C8": 1.54, "C1–C11": 1.55, "C8–C11": 1.55}, "bader_charge_e": -1.28, "bader_charges_e": {"C1": -0.59, "C3": -0.45, "C5": -0.14, "C8": 0.04, "C11": 0.04}, "work_function_eV": {"clean": 4.45, "with_it": 3.91}, "d_band_centre_of_the_bonded_atoms_when_clean_eV": -0.11, "largest_move_of_a_slab_atom_Å": 0.19, "wavenumbers_cm-1": "780i 104 122 173 237 270 351 441 546 579 648 689 794 862 876 895 917 958 991 1023 1074 1090 1124 1163 1197 1212 1241 1277 1291 1424 1437 1732 2478 2835 2911 2918 2946 2973 3029", "structure_Å": "C1 0.00 0.00 1.74; H2 -0.59 -0.96 1.93; C3 -0.89 1.23 1.71; H4 -1.91 1.18 2.14; C5 -0.10 2.36 2.28; H6 -0.68 3.10 2.83; H7 0.62 3.59 1.35; C8 1.11 1.76 3.03; H9 2.07 2.13 2.63; H10 1.07 2.07 4.08; C11 0.99 0.22 2.90; H12 1.97 -0.26 2.72; H13 0.58 -0.21 3.83; Si(s) 0.90 0.17 0.01; Mo(s) -0.93 -1.77 -0.07; Si(s) -1.91 0.74 -0.12; Mo(s) -0.11 2.70 0.00"}}, "notes": ["In RPBE the reactant lies above the free molecule at this structure, so that method's rates here mean little.", "No barrier was sought between the gas and its adsorbed state."], "run_times": ["a search for a fragment's poses with the learned potential PET-MAD (97 atoms): 654 s on 16 vCPUs (Intel Xeon).", "a search for a step's saddles with the learned potential PET-MAD (97 atoms): 1,199 s on 16 vCPUs (Intel Xeon).", "rev-vdW-DF2 search for a saddle and its ends in our DFT code, with the learned potential PET-MAD choosing the steps (97 atoms): 274 s on 16 vCPUs (AMD EPYC).", "rev-vdW-DF2 relaxation of a slab in our DFT code (84 atoms): 23 s on 16 vCPUs (AMD EPYC).", "rev-vdW-DF2 single point on a slab in our DFT code, with a search for lower electronic states, 3 runs (84 to 97 atoms): 23 to 313 s each on 16 vCPUs (AMD EPYC).", "r²SCAN+rVV10 single point on a slab in our DFT code, with a search for lower electronic states, 2 runs (84 to 97 atoms): 89 to 263 s each on 16 vCPUs (AMD EPYC, Intel Xeon).", "optB88-vdW single point on a slab in our DFT code, with a search for lower electronic states, 2 runs (84 to 97 atoms): 34 to 69 s each on 16 vCPUs (AMD EPYC, Intel Xeon).", "RPBE single point on a slab in our DFT code, with a search for lower electronic states, 2 runs (84 to 97 atoms): 37 to 60 s each on 16 vCPUs (AMD EPYC, Intel Xeon).", "searches for saddles and their ends with a learned potential, and not DFT (97 atoms): 22 s on one shared H100.", "rev-vdW-DF2 force constants of an adsorbate by finite differences in our DFT code, 3 runs (97 atoms): 438 to 680 s each on 16 vCPUs (AMD EPYC, Intel Xeon)."]}